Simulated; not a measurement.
{"formula": "Tl2ZnSnCl6", "space_group": "P1", "property": "relaxed structure and formation energy", "method": {"name": "r²SCAN+rVV10", "program": "our DFT code"}, "notes": ["The values with spin–orbit coupling rest on a further run, with no atom moved. All the others leave it out. In our tests on six compounds, our DFT code and VASP differed by 0.01 eV per atom on average in the coupling's effect on the formation energy.", "The hull is built from a list of measured and predicted phases of these elements, in the same method. Most of those were relaxed by a learned potential and then loosely by DFT, which in a few left the potential's cell as it was.", "Without spin–orbit coupling, which lowers free atoms of Tl, Pb, Bi and Po, the cohesive energy is too high.", "A label such as Tl1 counts that element's sites, in the structure's order.", "The formation energy is relative to hcp Tl, hcp Zn, grey Sn and Cl₂ molecules.", "Our list of phases has no other structure of this formula, so none was compared.", "Without spin–orbit coupling, the gap in r²SCAN+rVV10 of a halide of Tl or Pb is typically about 10% too narrow.", "With spin–orbit coupling a gap in r²SCAN+rVV10 is usually too narrow, so it needn't be nearer the real one than the gap without."], "caution": "Some of these results are doubtful; see the notes after them.", "structure": {"cell": {"a": 5.76, "b": 8.489, "c": 6.902, "alpha": 111.08, "beta": 90.77, "gamma": 112.92}, "sites": [["Tl", "1a", 0, 0, 0], ["Tl", "1a", 0.2359, 0.5877, 0.6948], ["Zn", "1a", 0.5143, 0.6236, 0.2337], ["Sn", "1a", 0.599, 0.21, 0.574], ["Cl", "1a", 0.1134, 0.4135, 0.1962], ["Cl", "1a", 0.1351, 0.1533, 0.5393], ["Cl", "1a", 0.4599, 0.88, 0.2268], ["Cl", "1a", 0.5252, 0.0388, 0.8119], ["Cl", "1a", 0.6966, 0.5506, -0.0532], ["Cl", "1a", 0.7518, 0.6727, 0.5249]], "relaxed_in": "r²SCAN+rVV10", "before_relaxation": {"source": "a calculated one from the Alexandria database", "space_group": "P1", "cell": {"a": 6.938, "b": 7.882, "c": 7.899, "alpha": 108.63, "beta": 114.23, "gamma": 102.34}, "sites": [["Tl", "1a", 0, 0, 0], ["Tl", "1a", 0.1489, 0.6399, 0.446], ["Zn", "1a", 0.5112, 0.6556, 0.2119], ["Sn", "1a", 0.594, 0.287, 0.6692], ["Cl", "1a", 0.1487, 0.417, 0.0213], ["Cl", "1a", 0.1722, 0.2476, 0.4846], ["Cl", "1a", 0.4604, 0.9457, 0.2928], ["Cl", "1a", 0.5201, 0.0691, 0.8363], ["Cl", "1a", 0.706, 0.6372, 0.0368], ["Cl", "1a", 0.7196, 0.6383, 0.5134]]}}, "values": {"formation_energy_eV_per_atom": -1.272, "energy_above_hull_meV_per_atom": 31, "cohesive_energy_eV_per_atom": 3.05, "band_gap_eV": 3.33, "gap_is_direct": false, "least_direct_gap_eV": 3.34, "density_g_per_cm3": 4.69, "volume_Å3_per_atom": 28.54, "magnetic_order": "none", "formation_energy_with_spin_orbit_eV_per_atom": -1.233, "band_gap_with_spin_orbit_eV": 3.14, "least_direct_gap_with_spin_orbit_eV": 3.16, "dimensions_of_bonding": 3, "is_polar": true, "nearest_neighbours_Å": {"Zn–Cl": 2.23, "Sn–Cl": 2.5, "Tl–Cl": 3.06}, "neighbours": {"Tl1": "7 Cl at 3.06 to 3.46 Å [1 more Cl at 3.69 Å]", "Tl2": "8 Cl at 3.12 to 3.54 Å, 1 Zn at 3.64 Å and 1 Sn at 3.64 Å [distorted TlCl₈ cube; 1 more Cl at 4.19 Å]", "Zn": "4 Cl at 2.23 to 2.33 Å [ZnCl₄ tetrahedron, angles 101 to 116°]", "Sn": "5 Cl (4 at 2.50 to 2.94 and 1 at 3.30 Å) and 1 Tl at 3.64 Å [1 more Cl at 3.82 Å]", "Cl1": "1 Zn at 2.24 Å and 2 Tl at 3.06 and 3.16 Å", "Cl2": "2 Sn at 2.52 and 3.30 Å and 2 Tl at 3.25 and 3.44 Å", "Cl3": "1 Zn at 2.33 Å, 1 Sn at 2.76 Å (Zn–Cl–Sn 124°) and 2 Tl at 3.46 and 3.48 Å", "Cl4": "1 Sn at 2.50 Å and 3 Tl (1 at 3.19, 1 at 3.25 and 1 at 3.30 Å)", "Cl5": "1 Zn at 2.26 Å, 1 Sn at 2.94 Å (Zn–Cl–Sn 136°) and 3 Tl (1 at 3.33, 1 at 3.39 and 1 at 3.54 Å)", "Cl6": "1 Zn at 2.23 Å and 3 Tl (1 at 3.12, 1 at 3.28 and 1 at 3.43 Å)"}, "lowest_mixture_of_other_formulas": [{"formula": "Tl2ZnCl4", "space_group": "P2_1/m", "share_of_atoms": 0.525, "formation_energy_eV_per_atom": -1.335, "structure_is_by_analogy": true}, {"formula": "TlSn2Cl5", "space_group": "I4/mcm", "share_of_atoms": 0.4, "formation_energy_eV_per_atom": -1.239, "structure_is_by_analogy": true}, {"formula": "ZnCl2", "space_group": "P4_2/nmc", "share_of_atoms": 0.075, "formation_energy_eV_per_atom": -1.424, "structure_is_from": "the Materials Project"}], "energy_above_that_mixture_meV_per_atom": 31}, "notes_on_the_results": {"notes": ["DFT reaches this structure both by itself and after a learned potential has taken the relaxation's first steps. No distortion of lower symmetry was looked for, except any that an order of spins or orbitals brings, so the crystal may be unstable against one.", "The crystal's relaxation moved far from the starting structure.", "Through its 7 Cl, Tl1 shares faces with 2 Tl, edges with 1 Tl, 1 Zn and 1 Sn, and corners with 2 Tl, 2 Zn and 4 Sn. Through its 8 Cl, Tl2 shares faces with 2 Tl, edges with 3 Tl, 2 Zn and 2 Sn, and corners with 2 Zn and 2 Sn. Through its 4 Cl, Zn shares edges with 3 Tl, and corners with 4 Tl and 2 Sn. Through its 5 Cl, Sn shares edges with 3 Tl, and corners with 6 Tl, 2 Zn and 2 Sn (Sn–Cl–Sn 163°).", "No moments survive from a start with parallel spins.", "The band gap is indirect, from the zone-boundary point k = (0.5, −0.5, 0) to a point near k = (0.44, −0.71, 0.2). At their nearest, the two edges' k-points lie 0.23 Å⁻¹ apart. The least direct gap lies at a point near k = (−0.53, 0.33, 0.17). Here k is in the reciprocal axes of the conventional cell."], "on_the_method": {"known_error": "On compounds with a large volume per atom in our tests, it missed measured formation enthalpies by 0.06 eV per atom and volumes by 1.7% on average. Its competing phases and elements may have used any of our builds. Put on one zero, their energies agreed within 0.13 meV per atom in nine of ten, but about one magnetic run in fifty ended in another state."}}, "run_times": {"relaxation_and_ground_state": ["The learned potential PET-MAD, first guess at the structure, which DFT may not use (10 atoms): 15 s on 4 vCPUs (AMD EPYC).", "Our DFT code, r²SCAN+rVV10 single point, 2 runs (10 atoms, 36 k-points, spin-polarised): 5 to 8 s each on 16 vCPUs (AMD EPYC).", "Our DFT code, r²SCAN+rVV10 single point (10 atoms, 36 k-points): 8 s on 4 vCPUs (AMD EPYC).", "Our DFT code, r²SCAN+rVV10 relaxation, 6 runs (10 atoms): from 5 s (36 k-points, 2 steps) to 38 s (36 k-points, 19 steps) on 16 vCPUs, summing to 1.8 min.", "Our DFT code, r²SCAN+rVV10 single point with band energies, 2 runs (10 atoms, 36 k-points): 6 s (bands at 46 k-points) and 22 s (bands at 140 k-points) on 16 vCPUs.", "Our DFT code, r²SCAN+rVV10 single point with band energies (10 atoms, 36 k-points, bands at 15 k-points): 14 s on 4 vCPUs (AMD EPYC).", "Our DFT code, r²SCAN+rVV10+SOC single point with band energies, 2 runs (10 atoms, 36 k-points): 19 s (bands at 14 k-points) and 30 s (with a search for the band edges over many further k-points) on 16 vCPUs (Intel Xeon).", "Together these used 56 vCPU-minutes."]}}